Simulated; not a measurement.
{"formula": "EuCrPoO6", "space_group": "P-31c", "property": "band gap", "method": {"name": "HSE06, without phonons or spin–orbit coupling", "program": "dft", "known_error": "In our tests on 44 magnetic insulators of 3d metals, HSE06 missed the measured gap, mostly an edge of absorption, by 0.7 eV on average, and was usually too wide."}, "notes": ["Whether the gap is direct is judged in the zone of the magnetic cell, which is twice as large as the crystal's primitive cell and folds its bands.", "Spin–orbit coupling, which is left out, may narrow this gap.", "In our tests on 27 insulators with polonium, it took 0.7 eV off the gap in the median, and up to 1.5.", "HSE06 can hold up moments and open a false gap in a compound that is really a metal, as many with one d electron or a mixed valence are.", "HSE06 with spin–orbit coupling isn't set up here for magnets.", "The remaining notes are on the crystal's structure and ground state.", "Nearly all the compounds of Po from which the hull is built are copies of like elements' compounds, so a missing competing phase is likelier than usual.", "r²SCAN can make the volume of a compound of divalent Eu 5% too small. It also binds trivalent Eu too weakly, by about 0.6 eV for each Eu atom beyond its usual error, in our test against measurement.", "The ground state's band edges weren't searched for again with spin–orbit coupling, so its gap with that may be too wide. The ground state's two gaps alone don't show whether spin–orbit coupling has inverted the bands.", "r²SCAN can give a metal moments that are too large, or that the real one lacks, and can choose the wrong order."], "caution": "The crystal's structure or ground state is in some doubt; see the notes after the results.", "values": {"band_gap_eV": 1.76, "gap_type": "direct", "least_direct_gap_eV": 1.76, "band_gap_with_spin_orbit_eV": null}, "structure": {"cell": {"a": 5.27, "c": 10.056}, "sites": [["Eu", "2b", 0, 0, 0], ["Cr", "2c", "1/3", "2/3", 0.25], ["Po", "2d", "2/3", "1/3", 0.25], ["O", "12i", -0.0196, 0.354, 0.6407]], "relaxed_in": "r²SCAN", "starting_structure": "a guess, made by putting other elements into another crystal's structure, with its cell estimated from like compounds, by learned potentials and a fit to DFT's volumes"}, "ground_state": {"method": "r²SCAN", "program": "dft", "energy_above_hull_meV_per_atom": 178, "band_gap_eV": 0.0, "band_gap_with_spin_orbit_eV": 0.05, "magnetic_order": "antiferromagnetic"}, "notes_on_the_results": {"notes": ["The structure was relaxed as a metal's, since r²SCAN leaves it no gap.", "The remaining notes are on the crystal's structure and ground state.", "Its Eu has a moment of about 6 μB, which marks it as trivalent, or nearly so. The real trivalent ion has no moment in its ground state, since its orbital moment, which is left out here, cancels its spin. r²SCAN also puts its one empty majority-spin 4f level at or just above the Fermi level, which closes any real gap or makes it far too narrow.", "In its magnetic order, a distortion strains the crystal by up to 0.5% and shifts atoms by up to 0.03 Å, which is averaged out in the structure that is given.", "r²SCAN puts europium's filled 4f states too high, which often closes a gap. In that functional the crystal's electrons nearly fill whole bands, so the real one may well be a semiconductor."]}, "run_times": {"this_property": ["HSE06 single point with band energies (36 atoms, 45 k-points, bands at 8 k-points, spin-polarised): 5.7 min on 32 vCPUs (Intel Xeon)."]}}